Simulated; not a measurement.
{"formula": "Cs2KNp2S7", "space_group": "I4/mmm", "property": "Mössbauer parameters", "of": {"nucleus": "237Np"}, "method": {"name": "r²SCAN+rVV10", "program": "dft", "known_error": "In our tests its isomer shifts missed 6 measured ones by 6 mm/s on average, of a range of 92."}, "notes": ["The parameters are for atoms at rest. They are calculated with harder PAW data than usual. Velocities are for the γ ray of 59.54 keV. The coupling is eQVzz, for the ground level's tabulated quadrupole moment Q of +3886 mb (Stone, IAEA, INDC(NDS)-0833, 2021).", "The isomer shift is against NpAl₂, from the density at the nucleus by a straight line that is fitted to the measured shifts of 6 sites. So few sites, of which only one is in a metal, make the known error itself unsure. The one of Np(VI) was missed by 16 mm/s when it was left out of the fit. We haven't compared this nucleus's calculated couplings with measured ones.", "Spin–orbit coupling is left out, which can move the gradients at and beside Np. In our tests it moved some heavy elements' by next to nothing, and Bi's in Bi₂Se₃ by over half.", "The gradients are those of the magnetic state, whose order, uneven filling of the orbitals or slight distortion can give a site a gradient or an asymmetry that the structure's symmetry forbids.", "The remaining notes are on the crystal's structure and ground state.", "A partly filled 5f shell has several states in r²SCAN, and a calculation can end in one that is up to 0.1 eV per atom above the lowest, with another gap and another ranking of the magnetic orders.", "The ground state's moments on neptunium are the spins alone, without the orbital moments that spin–orbit coupling brings. The real moments on neptunium, and their order, may be quite different, or they may vanish.", "r²SCAN puts the filled 5f levels of neptunium too high and the empty ones too low, which can close a gap.", "r²SCAN+rVV10 can give a metal moments that are too large, or that the real one lacks, and can choose the wrong order."], "structure": {"cell": {"a": 5.173, "c": 27.264}, "sites": [["Cs", "4e", 0, 0, 0.1855], ["K", "2a", 0, 0, 0], ["Np", "4e", 0, 0, 0.4061], ["S", "2b", 0, 0, 0.5], ["S", "4e", 0, 0, 0.3163], ["S", "8g", 0, 0.5, 0.0911]], "relaxed_in": "r²SCAN+rVV10", "starting_structure": "a calculated one from the Alexandria database"}, "values": {"sites": {"Np": {"isomer_shift_mm_per_s": -27, "quadrupole_coupling_mm_per_s": null}}}, "ground_state": {"method": "r²SCAN+rVV10", "program": "dft", "energy_above_hull_meV_per_atom": 118, "magnetic_order": "antiferromagnetic"}, "notes_on_the_results": {"notes": ["At Np the calculation gives a quadrupole coupling eQVzz of +13.85 mm/s, from Vzz = +7.08 along c (towards a neighbouring S) and η = 0.41 (a coarser mesh of k-points changes it by 1.22 mm/s), with Vzz in 10²¹ V/m².", "No quadrupole coupling is given as a value, since the f shell may be partly filled, and this calculation can't be relied on for which of its orbitals are filled.", "No hyperfine field is given, since at Np it usually comes mostly from the 5f electrons' orbital moment, which needs spin–orbit coupling.", "The remaining notes are on the crystal's structure and ground state.", "Spin–orbit coupling takes the ground state's density of states at the Fermi level from 0.18 to 0.25 per eV per atom."]}, "run_times": {"this_property": ["r²SCAN+rVV10 single point with electric field gradients, 2 runs (12 atoms, spin-polarised, 800 eV cutoff): 9.4 min (240 k-points) and 16 min (560 k-points) on 16 vCPUs (Intel Xeon)."]}}